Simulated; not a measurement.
{"film": "amorphous InGaZnO₄ (cooled at 3 K/ps)", "defect": "an oxygen vacancy", "series": "Oxygen vacancies in amorphous InGaZnO₄ (cooled at 3 K/ps), from site to site", "method": "Plane-wave PAW DFT in our DFT code, at the one k-point (¼, ¼, ¼) and at the film's own fixed lattice. r²SCAN found the structures, with the middle of a smooth cutoff at 330 eV in the searches and then at 540 eV. HSE06, DD-PBE0 and HISS are single points at those structures, at 510 eV. DD-PBE0 has 1/ε∞ = 0.275 of exact exchange, by the film's calculated ε∞, and HISS is a double range-separated hybrid. An even number of electrons was relaxed without spin, and then tested for a lower magnetic state in r²SCAN, but in the hybrids only at saddles with a narrow gap. \"HSE06, relaxed\" is no single point, but has each structure converged again in HSE06. At each charge DFT relaxed starting structures about the site, and for a full shell that stayed there a learned potential proposed more. The lowest form at the site was taken, which needn't be the lowest in the cell. Where hops were searched, it then settled, step by step, into any lower minimum that it reaches with its electrons kept, either over less than 0.2 eV or, if that minimum is no hop away, by a way no higher than its lowest hop. Values are for the settled form unless they say otherwise. A vacancy lies at that O site of the perfect film which is left over when all O are matched to those by the least movement, so it can move while trapped electrons stay on some of the same metals. An ionised one often settles at another site, and its main level then includes that move. Annealing, which wasn't done, would let an ionised one find lower sites and the glass close up further about it, and so raise its levels. A formation energy has the Fermi level at the conduction edge, counts O from ½O₂ and H from ½H₂ at rest, and has Kumagai and Oba's correction for a charge's images. A level (q/q′) is the Fermi level at which those charges tie. Levels are counted from the same method's conduction edge in the perfect cell, with its atoms at rest, so a negative one is in the gap and a positive one in the band. That edge is at Γ, from a 2×2×2 mesh. Electrons that spread over more than a quarter of the atoms are the band's, and give no value. Atoms' shares and charges, lengths and harmonic wavenumbers are r²SCAN's. A free energy adds the ideal gas and three modes for each atom that comes or goes, and no other change in the film's vibrations or edges. To see whether the glass itself had relaxed, each full shell's form was undone, with any missing O put back in the best of up to 25 holes. A form one hop away wasn't, and may include such a gain. It's the end of one of the lowest few hops, and others may end lower. In, Ga and Zn count as bonded to O within 2.65, 2.35 and 2.5 Å, and to H within 2.45, 2.2 and 2.25. A bond to O is broken or made if it passes that by 0.15 Å on both sides. Coordinates are in Å from the O, the vacant site, the H or the middle of two H.", "film's_making": "The film is modelled by 8 cubic, periodic and stoichiometric cells of 168 atoms, with no surface and no hydrogen of their own. A learned potential cooled each from a melt, at 3 K/ps from 1,900 to 700 K, at no pressure. r²SCAN relaxed the cells to zero pressure, though a cube keeps a shear stress of about 1 GPa, and aged them: it put a vacancy (neutral, and +2) or a proton at each O, or a hydride beside each metal atom, relaxed, undid that and relaxed again, and kept any form that was over 0.04 eV lower with no O–O or metal–metal bond. A wider search can still find lower ones. A sputtered or ALD film isn't made so, and its structure may differ.", "known_errors": "At 34 sites r²SCAN's search was repeated with twice the effort and another seed. Of their 60 forms, 49 kept their energy within 0.05 eV. Seven came out lower, by up to 0.4 eV (about 30% of r²SCAN's gap), and four higher, by up to 0.75. Forms in five compositions were relaxed again in cells eight times as large, in r²SCAN at the lower cutoff and with no new search. Some bare vacancies then gave their electrons to the band, and fell by 0.4 to 1.5 eV (30% of r²SCAN's gap or more), so the small cell can hold forms that a film wouldn't. They were all three neutral ones whose filled level lay within 0.3 eV of the conduction edge, three of 13 from there to 0.7, and seven of nine at +1 within 0.6, but none of 13 deeper forms. With electrons kept at the defect, 39 levels moved by 0.05 eV (root mean square; 4% of that gap), and 81 formation energies by 0.06, but 20 others, in which more than five atoms move over 0.5 Å, by 0.18 (15%). At the same structures, 16 r²SCAN levels differed in VASP by 0.04 eV, and 40 formation energies by 0.07 (root mean squares; 3 and 5% of the gap). From each method's conduction edge, 29 levels lay on average 0.57 eV higher in r²SCAN than in the RPA with G₀W₀'s edge, and 0.40 higher in HSE06 (19 and 14% of G₀W₀'s gap). DD-PBE0's and HISS's differed from the RPA's by 2 and 5% of it (root mean squares), though their gaps are 17% wider. Where the ionised vacancy barely stays at its site, how far it settles depends on the search. ", "lab_check": "We found no measured thermodynamic level or formation energy of this defect in an amorphous film, so those and their trends with composition are unchecked. In crystalline ZnO, each method makes the vacancy deep, with no stable +1 charge, as is observed. Its filled level's depth there was 32% (1.0 eV) less than its absorption peak's energy in HSE06, which misses our bar of 0.8 eV, and 9 to 11% less in DD-PBE0 and HISS. With no bar set, 53 neutral vacancies' filled levels in amorphous InGaZnO₄ were compared with the mean optical depths of states in two sorts of transistor, which were put down to vacancies only by comparison with DFT. On average HSE06's were 17 and 31% too shallow, DD-PBE0's 36 and 13% too deep, and HISS's within 15%. HSE06's gap of amorphous InGaZnO₄ is 21% under measured ones, and DD-PBE0's and HISS's are 8 to 9% over.", "cell": {"atoms": "In24 Ga24 Zn24 O96", "side_Å": 12.76, "film's_density_g/cm³": 5.88}, "site": "cell 4, site 88 (In2Ga), an O that was chosen at random, apart from its cell's others", "that_O_in_the_perfect_film": {"its_metals_(and_how_many_O_each_has)": "Ga at 1.84 Å (4 O), In at 2.06 Å (6 O), In at 2.12 Å (6 O)", "Bader_charge_e": -1.28, "electron's_potential_energy_over_the_mean_at_O_eV": -0.09, "atoms_within_3.5_Å_xyz": "O 0.00 0.00 0.00; Ga 0.22 1.54 0.99; In 0.09 0.11 -2.05; In 1.08 -1.75 0.49; O -1.36 2.35 0.60; O 2.43 -0.43 1.49; O 1.91 -1.32 -1.75; O 0.00 -1.79 2.40; O 1.77 1.52 -2.05; O 0.37 1.35 2.81; O -2.29 -2.16 0.17; O -3.16 0.53 -0.47; Ga -2.80 -1.07 -1.27; O -1.57 -1.18 -2.61; O 1.59 2.84 0.59; Zn -2.24 -1.48 2.15"}, "cell's_gap_eV": {"r²SCAN": 1.55, "HSE06": 2.65, "DD-PBE0": 3.59, "HISS": 3.59, "HSE06, relaxed": 2.69}, "calculated_static_permittivity_in_the_correction": 12.8, "charges": [{"charge": "+2", "starting_structures": "29, of which 13 went to another place or bonding", "has_settled_at_another_O_site": {"its_metals_(and_how_many_O_each_has)": "Ga at 1.82 Å (4 O), Ga at 1.86 Å (4 O), In at 2.23 Å (6 O)", "Bader_charge_e": -1.32, "electron's_potential_energy_over_the_mean_at_O_eV": 0.36}, "from_the_chosen_site_Å": 2.78, "film's_change": {"furthest_move": "O by 2.64 Å", "move_over_0.5_Å": "4 O, 2 Ga and 3 Zn", "bonds_broken": "2 In–O, 2 Ga–O and 3 Zn–O", "bonds_made": "2 In–O, 3 Ga–O and 4 Zn–O"}, "atoms_within_3.5_Å_xyz": "O -1.27 1.42 -0.22; Ga -0.66 1.47 1.50; In -1.51 0.13 -1.88; O 1.31 -2.19 -0.57; O -1.73 -1.76 -0.96; Ga 2.40 -1.15 0.48; O 1.54 1.76 -1.49; O 1.21 2.02 1.69; O 1.78 -1.04 2.21; O -1.02 0.36 2.88; Ga 2.25 2.18 0.16; O 3.16 0.51 0.20; O -0.04 -0.64 -3.36", "formation_energy_eV": {"r²SCAN": 2.44, "HSE06": 2.55, "DD-PBE0": 3.36, "HISS": 3.53, "HSE06, relaxed": 2.57}, "of_which_the_images'_correction_in_r²SCAN_eV": 0.41, "formation_energy_at_the_chosen_site,_before_it_settles_eV": {"r²SCAN": 3.47, "HSE06": 3.74, "DD-PBE0": 4.62, "HISS": 5.06, "HSE06, relaxed": 3.78}}, {"charge": "+1", "starting_structures": "7, of which 3 gave electrons to the conduction band", "trapped_electrons": {"of_the_highest_filled_level": "In with 5 O has 23% (and gains 0.38 e), In with 5 O has 10% (and gains 0.18 e)", "closest_of_those_metals": "In–In at 3.17 Å, against 3.30 in the perfect film"}, "film's_change": {"furthest_move": "O by 0.79 Å", "move_over_0.5_Å": "5 O, 1 Zn, 1 In and 1 Ga", "bonds_broken": "2 In–O", "bonds_made": "1 In–O, 1 Ga–O and 2 Zn–O"}, "trapped_electrons'_Kohn–Sham_level_eV": {"r²SCAN": -0.49, "HSE06": -0.98, "DD-PBE0": -1.81, "HISS": -1.5, "HSE06, relaxed": -1.06}, "formation_energy_eV": {"r²SCAN": 4.08, "HSE06": 4.22, "DD-PBE0": 4.72, "HISS": 5.28, "HSE06, relaxed": 4.24}, "of_which_the_images'_correction_in_r²SCAN_eV": 0.08}, {"charge": "0", "starting_structures": "28, of which 3 gave electrons to the conduction band", "trapped_electrons": {"of_the_highest_filled_level": "Ga with 3 O has 20% (and gains 0.64 e), In with 5 O has 16% (and gains 0.52 e)", "closest_of_those_metals": "Ga–In at 2.81 Å, against 3.36 in the perfect film"}, "film's_change": {"furthest_move": "Zn by 1.19 Å", "move_over_0.5_Å": "2 Zn", "bonds_broken": "2 Zn–O", "bonds_made": "3 Zn–O"}, "atoms_within_3.5_Å_xyz": "Ga 0.20 1.43 0.79; In 0.02 0.28 -1.76; In 1.36 -1.90 0.32; O 1.71 -1.14 -1.69; O -1.40 2.32 0.60; O 2.42 -0.43 1.39; O 0.04 -1.79 2.25; O 0.32 1.33 2.68; O -2.31 -2.10 0.16; O 1.80 1.62 -2.07; O -1.58 -1.12 -2.59; O -3.21 0.56 -0.49; Ga -2.86 -1.04 -1.30; O 1.57 2.86 0.59; Zn -2.25 -1.47 2.13", "trapped_electrons'_Kohn–Sham_level_eV": {"r²SCAN": -0.84, "HSE06": -1.47, "DD-PBE0": -2.33, "HISS": -2.07, "HSE06, relaxed": -1.5}, "formation_energy_eV": {"r²SCAN": 3.78, "HSE06": 3.61, "DD-PBE0": 3.68, "HISS": 4.09, "HSE06, relaxed": 3.61}}], "level_(+2/0)_from_the_conduction_edge_eV": {"r²SCAN": 0.67, "HSE06": 0.53, "DD-PBE0": 0.16, "HISS": 0.28, "HSE06, relaxed": 0.52}, "stable_charge_at_the_conduction_edge,_before_any_hop": {"r²SCAN": "+2", "HSE06": "+2", "DD-PBE0": "+2", "HISS": "+2", "HSE06, relaxed": "+2"}, "those_methods_agree_on_it": true, "levels_with_every_charge_at_the_chosen_site_eV": {"(+2/0)": {"r²SCAN": 0.15, "HSE06": -0.06, "DD-PBE0": -0.47, "HISS": -0.48, "HSE06, relaxed": -0.09}, "(+2/+1)": {"r²SCAN": 0.61, "HSE06": 0.48, "DD-PBE0": 0.1, "HISS": 0.22, "HSE06, relaxed": 0.46}, "(+1/0)": {"r²SCAN": -0.3, "HSE06": -0.61, "DD-PBE0": -1.04, "HISS": -1.19, "HSE06, relaxed": -0.63}}, "correlation_energy_U_there,_the_second_electron's_level_less_the_first's_eV": {"r²SCAN": -0.91, "HSE06": -1.09, "DD-PBE0": -1.14, "HISS": -1.41, "HSE06, relaxed": -1.09}, "repeats": [{"method": "Exact exchange with RPA correlation in our DFT code, on r²SCAN's orbitals, with a screening cutoff of 200 eV and at the same k-point and structures. The program warns of so coarse a mesh, but in one InGaZnO₄ cell a 2×2×2 one moved a level and two barriers by under 0.01 eV (about 1% of a barrier). The gap and the edge are G₀W₀'s, on r²SCAN, with a 2×2×2 mesh and a screening cutoff of 100 eV, and the images' correction is r²SCAN's.", "cell's_gap_eV": 3.07, "level_(+2/0)_from_the_conduction_edge_eV": 0.18}], "notes": ["At charge +2, it settled further once its search was pooled with another in this cell.", "At charge +2, the film doesn't go back once the defect is undone, but in r²SCAN stays 0.14 eV over where it began.", "At charge +1, in r²SCAN, the highest filled level lies over the conduction edge or within 0.6 eV of it, so in a larger cell the band may take its electrons."], "note_on_the_runs": "A run of rough relaxations has up to four, with the time of all and the steps of the longest.", "run_times": ["rough r²SCAN relaxations of a search, in our DFT code, 36 runs (167 to 168 atoms): 49 to 671 s each on 8 vCPUs (AMD EPYC).", "relaxations with a learned potential, and not DFT, 2 runs (167 atoms): 8 s each on one shared H100.", "rough r²SCAN relaxations of a search, in our DFT code, 11 runs (167 to 168 atoms): 168 to 2,488 s each on 4 vCPUs (AMD EPYC, AMD EPYC 9755, Intel Xeon).", "r²SCAN relaxation and single point, in our DFT code, 7 runs (167 to 168 atoms): 226 to 1,180 s each on 8 vCPUs (AMD EPYC, AMD EPYC 9755, Intel Xeon).", "single points in HSE06, DD-PBE0, HISS, with the search for lower states, in our DFT code, 3 runs (167 atoms): 38 to 135 s each on one H100.", "HSE06 relaxation and single point, in our DFT code, 2 runs (167 atoms): 29 to 71 s each on one H100.", "HSE06 relaxation and single point, in our DFT code, 3 runs (167 to 168 atoms): 19 to 26 s each on one H200.", "single points in HSE06, DD-PBE0, HISS, with the search for lower states, in our DFT code, 2 runs (167 to 168 atoms): 41 to 43 s each on one H200.", "the molecule O₂ in each method, in our DFT code (2 atoms): 256 s on 8 vCPUs (AMD EPYC).", "r²SCAN force constants by finite differences, in our DFT code (168 atoms): 193 s on 8 vCPUs (AMD EPYC).", "single point with r²SCAN, then GW, in our DFT code (168 atoms): 44 s on one H200.", "single point with r²SCAN, then the RPA, in our DFT code (167 atoms): 86 s on one H100.", "single point with r²SCAN, then the RPA, in our DFT code (167 atoms): 82 s on one H200.", "single points in r²SCAN, HSE06, DD-PBE0, HISS, with the search for lower states, in our DFT code (168 atoms): 173 s on one H200.", "single points in HSE06, with the search for lower states, in our DFT code (168 atoms): 38 s on one H200."]}